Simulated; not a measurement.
{"formula": "TlEuOs2O8", "space_group": "C2/c", "property": "Bader charges", "method": {"name": "r²SCAN, with Bader's analysis of the density", "program": "our DFT code", "known_error": "In our tests on over 100 crystals, our DFT code's and VASP's mean charges of an element differed by 0.01 e in the median, and by about 0.3 e at most, in perchlorates, where our DFT code's match a calculation with all the electrons."}, "notes": ["Sites are numbered by element in the order of the structure's list, and are given only where an element's atoms differ by 0.05 e or more.", "A Bader charge is not an oxidation state: in a salt it's usually smaller, and in an alloy it also counts how the atoms share the space.", "Our own script averages the atoms' charges, and gives any maximum of the density on a bond between two like atoms of a non-metal or metalloid to those atoms.", "Electrons between the atoms, as in an electride, count as an atom's unless the density has a maximum there.", "The values leave out spin–orbit coupling.", "The remaining notes are on the crystal's structure and ground state.", "r²SCAN can make the volume of a compound of divalent Eu 5% too small. It also binds trivalent Eu too weakly, by about 0.6 eV for each Eu atom beyond its usual error, in our test against measurement.", "The magnetic orders were compared without spin–orbit coupling, which is strong on Os, and can change which is lowest.", "r²SCAN can give a metal moments that are too large, or that the real one lacks, and can choose the wrong order."], "caution": "The crystal's structure or ground state is in some doubt; see the notes after the results.", "values": {"mean_charges_e": {"Tl": 0.88, "Eu": 2.01, "Os": 2.58, "O": -1.01}, "charges_of_unlike_sites_e": {"O1": -1.07, "O2": -0.94, "O3": -1.0, "O4": -1.02}, "mean_basin_volumes_Å3": {"Tl": 25.0, "Eu": 15.3, "Os": 10.3, "O": 12.5}}, "structure": {"cell": {"a": 10.772, "b": 10.753, "c": 7.294, "beta": 130.54}, "sites": [["Tl", "4e", 0, 0.224, 0.25], ["Eu", "4e", 0, 0.7706, 0.25], ["Os", "8f", 0.1992, 0.4942, 0.7091], ["O", "8f", 0.0278, 0.3949, 0.985], ["O", "8f", 0.1246, 0.085, 0.6668], ["O", "8f", 0.1962, 0.4374, 0.4533], ["O", "8f", 0.2342, 0.1568, 0.1445]], "relaxed_in": "r²SCAN", "starting_structure": "a guess, made by putting other elements into another crystal's structure, and relaxing or resizing it with learned potentials"}, "ground_state": {"method": "r²SCAN", "program": "our DFT code", "energy_above_hull_meV_per_atom": 0, "magnetic_order": "antiferromagnetic"}, "notes_on_the_results": {"notes": ["The remaining notes are on the crystal's structure and ground state.", "Its Eu has a moment of about 6 μB, which marks it as trivalent, or nearly so. The real trivalent ion has no moment in its ground state, since its orbital moment, which is left out here, cancels its spin. r²SCAN also puts its one empty majority-spin 4f level at or just above the Fermi level, which closes any real gap or makes it far too narrow.", "r²SCAN puts europium's filled 4f states too high, which often closes a gap. In that functional the crystal's electrons nearly fill whole bands, so the real one may well be a semiconductor."]}, "run_times": {"this_property": ["Our DFT code, r²SCAN single point with Bader charges (48 atoms, 160 k-points, spin-polarised): 6.2 min on 16 vCPUs (Intel Xeon)."]}}